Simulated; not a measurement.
{"formula": "U6Co12Ge4C", "space_group": "Im-3m", "property": "orbital make-up of the electronic states", "method": {"name": "r²SCAN, with Löwdin's projections of the states", "program": "our DFT code", "known_error": "In our tests on 61 crystals, our DFT code and VASP agreed within 0.05 eV on a centre and 1 point on a share nine times in ten, but another choice of orbitals often changes a share by 10 to 60% of itself, and typically moves a centre by 0.1 eV, or by 0.3 for an early metal's d and 0.7 for a metal's p."}, "notes": ["Our DFT code projects the states on free atoms' orbitals, made orthogonal by Löwdin's method, and our own script averages over energy, so counts and shares are approximate.", "A shell's centre is the mean energy of the middle 80% of its filled states, over all its element's atoms, and its marks are the means around their 10% and 90% points. Its count includes its share of the bonds, so a formally empty shell has one too.", "Energies are from the Fermi level, and states are counted down to −12 eV, or −17 for U 6d, Ge 4s, Ge 4p and C 2p. A shell may have gaps between its marks, so its centre is a mean and needn't be a level. Weight in a distant band can pull a mark far out, and the centre too.", "In reality the 5f states of U are much changed by spin–orbit coupling and by correlation, which are left out, so their figures are only a rough guide.", "Densities of states are of both spins, and are converged to about 5%, except beside narrow peaks and in dips. Those at the Fermi level are averaged over about 0.1 eV, so beside a steep edge they take in its tail.", "The rest of the states lies in shells that aren't named, such as most elements' outer s, or in no orbital, as between the atoms. Most metals' empty p shells aren't projected on, so their neighbours' counts and shares take in part of that weight.", "The d shell of U is wide enough to take in part of the neighbours' states, so its weight in the filled states and at the Fermi level can be too high.", "The remaining notes are on the crystal's structure and ground state.", "A partly filled 5f shell has several states in r²SCAN, and a calculation can end in one that is up to 0.1 eV per atom above the lowest, with another gap and another ranking of the magnetic orders. In our tests, r²SCAN's volumes for metals with moments on uranium ran from 4% too small to 7% too large.", "DFT can miss strong correlation in the 5f bands of uranium, so the real states at the Fermi level may be quite different.", "r²SCAN can give a metal moments that are too large, or that the real one lacks, and can choose the wrong order."], "caution": "The crystal's structure or ground state is in some doubt; see the notes after the results.", "values": {"filled_shells": {"U 6d": {"electrons_per_atom": 3.2, "centre_eV": null, "lower_mark_eV": null, "upper_mark_eV": -0.9}, "U 5f": {"electrons_per_atom": 2.8, "centre_eV": -1.36, "lower_mark_eV": -3.3, "upper_mark_eV": -0.3}, "Co 3d": {"electrons_per_atom": 7.8, "centre_eV": -2.43, "lower_mark_eV": -4.2, "upper_mark_eV": -0.9}, "Ge 4s": {"electrons_per_atom": 1.2, "centre_eV": -9.4, "lower_mark_eV": -10.2, "upper_mark_eV": -4.7}, "Ge 4p": {"electrons_per_atom": 2.9, "centre_eV": -3.52, "lower_mark_eV": -5.8, "upper_mark_eV": -0.8}, "C 2p": {"electrons_per_atom": 2.8, "centre_eV": -3.04, "lower_mark_eV": -4.7, "upper_mark_eV": -1.4}}, "states_at_the_fermi_level_per_eV_per_atom": 1.06, "mean_states_per_eV_per_atom_in_ranges_from_the_fermi_level": {"−1.5 to 0 eV": 1.19, "−0.3 to 0 eV": 0.71, "0 to 0.3 eV": 1.1, "0 to 1.5 eV": 1.81}, "shares_at_the_fermi_level_percent": {"U 5f": 43, "Co 3d": 30, "U 6d": 15, "Ge 4p": 6, "C 2p": 1, "the rest": 5}, "states_at_the_fermi_level_per_eV_per_atom_of_its_element": {"U 6d": 0.62, "U 5f": 1.74, "Co 3d": 0.6, "Ge 4s": 0.026, "Ge 4p": 0.38, "C 2p": 0.15}}, "structure": {"cell": {"a": 8.717}, "sites": [["U", "12e", 0.2831, 0, 0], ["Co", "24h", 0, 0.3494, 0.3494], ["Ge", "8c", 0.25, 0.25, 0.25], ["C", "2a", 0, 0, 0]], "relaxed_in": "r²SCAN", "starting_structure": "a calculated one from the Materials Project"}, "ground_state": {"method": "r²SCAN", "program": "our DFT code", "energy_above_hull_meV_per_atom": 0, "magnetic_order": "ferrimagnetic"}, "notes_on_the_results": {"notes": ["Part of U 6d lies far down, among the s bands, which pull its lower mark down to −7.7 eV, and can pull its centre too, which comes out at −3.29 eV, so neither is given as a value.", "Within 1.5 eV of the Fermi level the density of states, per eV and atom and averaged over about 0.1 eV, is highest (2.46) at +0.40 eV. Within 1.5 eV of the Fermi level it is lowest (0.47) at −0.25 eV.", "The remaining notes are on the crystal's structure and ground state.", "The ground state's moments on uranium are the spins alone, without the orbital moments that spin–orbit coupling brings. The real moments on uranium, and their order, may be quite different, and in many such metals they vanish."]}, "run_times": {"this_property": ["Our DFT code, r²SCAN single point with density of states (23 atoms, 6×6×6 k-mesh, 11×11×11 k-mesh for the density of states, spin-polarised): 2.3 min on 16 vCPUs (AMD EPYC)."]}}